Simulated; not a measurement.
{"film": "amorphous In–Zn oxide (In:Zn = 1:5)", "defect": "an oxygen vacancy", "method": "Plane-wave PAW DFT in VASP 6.6.1, with the potentials In_d, Ga_d_GW, Zn, O and H, at 450 eV, in a periodic amorphous cell of about 72 metal atoms, made self-consistent at the one k-point (¼, ¼, ¼). Each run begins with a rough one in PBEsol, which in a charged cell gives a BRMIX warning, as it starts from neutral atoms. Every run is a single point at a structure that r²SCAN relaxed in our DFT code, in a cell that a learned potential had quenched. A defect's structure is a minimum from a search about one site. It needn't be the lowest there, nor its charge the stable one. The cell has one defect for about 100 O, and a uniform background cancels any charge. Its O are matched to the perfect film's by the least movement, which also names any vacant site, and a distance from the defect is from the nearest of that site and its H. r²SCAN and LAK are meta-GGAs, and HSE06 is a screened hybrid. A shift is a core electron's binding energy, as XPS sees it, less its element's mean in the perfect cell. An initial-state shift has no hole, and is that of the depth of r²SCAN's 1s level, for the metals too. A shift with the hole comes from the cost in total energy of taking an electron from one atom's O 1s, In 3d, Ga 2p or Zn 2p shell and out of the cell, while the valence electrons relax, without spin, and the atoms and the other core electrons are held. That cost less the 1s level's depth is set against its mean over eight O, or two atoms of that metal, drawn at random from the perfect cell, and the difference is added to the initial-state shift. A defect's cell is aligned with the perfect one on the levels of the half of the atoms that lie furthest from the defect. The atoms described are any hydroxyl's O, the nearest metal to any H on metal and, where electrons are trapped, the nearby metal or pair of metals whose spheres gain most s electrons in r²SCAN. Beside an H, those must also match the metals that hold the electrons in our DFT code. If that leaves no O or no metal, the most changed one is added, which is that within 4 Å whose 1s level the defect moves most, up or down. In, Ga and Zn count as bonded to O within 2.65, 2.35 and 2.5 Å, and to H within 2.45, 2.2 and 2.25, and H to O within 1.3.", "film's_making": "The film is modelled by 6 cubic, periodic and stoichiometric cells of 150 atoms, with no surface and no hydrogen of their own. A learned potential cooled each from a melt, at 30 K/ps from 1,900 to 700 K, at no pressure. Most compositions were cooled more slowly, but those like this one then tend to crystallise. 2 more of this film's cells were dropped for beginning to crystallise. r²SCAN relaxed the cells to zero pressure, though a cube keeps a shear stress of about 1 GPa, and aged them: it put a vacancy (neutral, and +2) or a proton at each O, or a hydride beside each metal atom, relaxed, undid that and relaxed again, and kept any form that was over 0.04 eV lower with no O–O or metal–metal bond. A wider search can still find lower ones. A sputtered or ALD film isn't made so, and its structure may differ.", "known_errors": "An initial-state shift can have the wrong sign beside a defect: in our first 450 or so defects, r²SCAN's hole added 0.4 to 1.0 eV at a hydroxyl, and took 0.3 to 1.0 eV from a metal with trapped electrons, 0.2 ± 0.1 from a hydride's metal and 0.1 ± 0.2 from an O beside a vacancy. Beside a charged defect that was alone, with no free carriers, the shifts would be roughly 0.2 eV higher for each positive charge and lower for each negative one, which can be 100% of them, and that isn't added. The few drawn atoms leave the zero of the shifts with a hole unsure by about 0.04 eV, or 8% of a shift of 0.5 eV. In five defects' cells, a cutoff of 600 eV or four k-points moved r²SCAN's shifts by at most 0.01 eV, or 2% of their mean size. Between gases, such shifts were within about 5% of those of PySCF with all electrons, though each metal had only two or three gases. No larger cell was tried, and no second code has repeated a film.", "lab_check": "Against hydroxyls' measured O 1s shifts in eight crystalline hydroxides and oxyhydroxides, r²SCAN's were 14% (0.16 eV) off on average, mostly too small, which passes our bar of 25%. LAK's and HSE06's were 12% off. In amorphous InGaZnO₄, ZnGa₂O₄ and ZnAl₂O₄, seven separations of O 1s from a metal's line, less the same in that metal's own oxide, were 92% (0.23 eV) off in r²SCAN, which misses that bar, though the sources themselves scatter by 0.1 to 0.3 eV. The shifts of metal–metal bonds in GaSe and InSe had the right sign and were 33% too small, but are too few for a test. No shift at a vacancy or a hydride was checked.", "series": "XPS shifts: oxygen vacancies in amorphous In–Zn oxide (In:Zn = 1:5)", "cell": {"name": "cell 4, site 76", "atoms_with_no_defect": "In12 Zn60 O78", "side_Å": 12.29, "film's_density_g/cm³": 5.92}, "charge": "0", "metals_about_the_vacant_site_in_the_perfect_film": "InZn3", "atoms_within_4_Å_of_the_defect_or_described_below,_by_their_numbers_in_this_cell,_xyz_in_Å": "the vacant site: 0.00 0.00 0.00; Zn 52: 1.18 0.17 1.16; Zn 66: -1.17 -0.88 0.86; Zn 29: -0.74 1.55 0.05; In 3: 0.86 -1.76 -1.55; O 147: -0.39 -2.48 0.05; O 93: -1.83 1.47 -1.54; O 91: 2.68 0.90 -0.04; O 85: 2.48 -1.82 -0.27; O 106: -1.08 -1.46 -2.58; O 125: 1.26 0.00 -2.94; O 77: -2.97 -1.24 -0.12; O 132: 0.24 3.20 -0.51; O 88: 1.49 2.00 2.14; O 120: 1.44 -0.72 2.91; O 82: -1.65 2.34 1.70; In 9: -0.93 0.60 -3.18; O 131: -1.89 -0.77 2.68; Zn 58: -2.00 -2.57 -1.19; Zn 22: 2.74 0.96 -2.07; Zn 51: -3.39 0.54 -0.99; In 8: 2.20 2.89 0.28; Zn 55: -2.72 0.95 2.45", "about_this_form": ["In r²SCAN this form's highest filled level lies 0.3 to 0.7 eV under the conduction edge. "], "atoms": [{"line": "O 1s of atom 147", "is": "the most changed O within 4 Å", "neighbours_(and_how_many_O_each_metal_has)": "Zn at 1.91 Å (4 O), Zn at 1.96 Å (3 O), Zn at 2.03 Å (4 O), In at 2.16 Å (5 O)", "from_the_defect_Å": 2.51, "in_the_perfect_film": "Zn at 1.88 Å (4 O), Zn at 1.94 Å (4 O), Zn at 2.02 Å (4 O), In at 2.15 Å (6 O)", "moved_from_there_Å": 0.23, "initial-state_shift_in_r²SCAN_eV": -0.02, "of_which_the_change_from_the_perfect_film_eV": 0.37, "shift_with_the_hole_eV": {"r²SCAN": -0.06, "LAK": -0.06, "HSE06": -0.07}}, {"line": "Zn 2p of atom 52", "is": "a metal with a share of the trapped electrons", "neighbours": "O at 1.98, 2.06 and 2.09 Å; nearest metal Zn at 2.60 Å", "from_the_defect_Å": 1.67, "in_the_perfect_film": "O at 1.97, 1.97, 2.05, 2.22 and 2.23 Å; nearest metal Zn at 2.89 Å", "moved_from_there_Å": 0.51, "s_electrons_gained_in_r²SCAN": 0.08, "initial-state_shift_in_r²SCAN_eV": 0.69, "of_which_the_change_from_the_perfect_film_eV": 0.97, "shift_with_the_hole_eV": {"r²SCAN": 0.09, "LAK": 0.05, "HSE06": 0.04}}, {"line": "Zn 2p of atom 29", "is": "a metal with a share of the trapped electrons", "neighbours": "O at 1.93, 2.00 and 2.05 Å; nearest metal Zn at 2.59 Å", "from_the_defect_Å": 1.72, "in_the_perfect_film": "O at 1.93, 1.96, 1.98 and 1.99 Å; nearest metal Zn at 2.99 Å", "moved_from_there_Å": 0.27, "s_electrons_gained_in_r²SCAN": 0.06, "initial-state_shift_in_r²SCAN_eV": 0.69, "of_which_the_change_from_the_perfect_film_eV": 0.93, "shift_with_the_hole_eV": {"r²SCAN": 0.02, "LAK": -0.03, "HSE06": -0.02}}], "other_atoms_within_4_Å": {"columns": "the atom (and its neighbours), its distance from the defect in Å, its initial-state shift in r²SCAN, and the change in that from the perfect film, in eV", "rows": ["Zn 66 (3 O, was 4 O) 1.70 0.78 0.95", "In 3 (5 O, was 6 O) 2.50 0.05 0.28", "O 93 (InZn2) 2.81 -0.27 -0.03", "O 91 (InZn3) 2.83 0.12 0.06", "O 85 (InZn2, was InZn3) 3.09 -0.08 -0.22", "O 106 (In2Zn2) 3.15 0.13 0.09", "O 125 (In3Zn) 3.20 0.59 0.08", "O 77 (InZn3) 3.22 0.04 0.04", "O 132 (In2Zn2) 3.25 0.22 -0.03", "O 88 (InZn3) 3.29 -0.21 0.06", "O 120 (Zn4) 3.33 0.08 -0.06", "O 82 (Zn4) 3.33 0.48 0.06", "In 9 (5 O) 3.37 0.06 -0.02", "O 131 (Zn4) 3.37 0.33 0.14", "Zn 58 (4 O) 3.47 0.26 0.05", "Zn 22 (4 O) 3.57 -0.09 -0.10", "Zn 51 (4 O) 3.57 0.01 0.04", "In 8 (5 O) 3.64 0.03 0.05", "Zn 55 (3 O, was 4 O) 3.78 0.74 0.45"]}, "initial-state_shifts_in_r²SCAN_of_the_cell's_77_O": {"mean_change_from_the_perfect_film_of_the_12_within_4_Å_eV": 0.05, "greatest_eV": {"here": 0.66, "at_the_same_sites_in_the_perfect_film": 0.67}, "number_over_+0.8_eV": {"here": 0, "at_the_same_sites_in_the_perfect_film": 0}}, "mean_seconds_for_one_hole_on_16_vCPUs,_with_the_last_two_starting_from_r²SCAN's_orbitals": {"the start in PBEsol": 189, "r²SCAN": 288, "LAK": 470, "HSE06": 2186}, "run_times": ["r²SCAN ground state, with core levels and field gradients, in VASP, 2 runs (149 to 150 atoms): 469 to 481 s each on 16 vCPUs (AMD EPYC).", "single points with a core hole in r²SCAN, then LAK, then HSE06, in VASP, 3 runs (149 atoms): 2,432 to 3,705 s each on 16 vCPUs (AMD EPYC).", "LAK ground state, with core levels and field gradients, in VASP (149 atoms): 553 s on 16 vCPUs (AMD EPYC).", "HSE06 ground state, with core levels and field gradients, in VASP (149 atoms): 1,739 s on 16 vCPUs (Intel Xeon)."]}